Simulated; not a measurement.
{"formula": "Na2FeO4", "space_group": "Cmcm", "property": "orbital make-up of the electronic states", "method": {"name": "r²SCAN+U (U = 2.5 eV on Fe), with Löwdin's projections of the states", "program": "our DFT code", "known_error": "In our tests on eleven compounds of Cr to Ni, VASP's U, which acts on other orbitals than our DFT code's, gave the d states 1 to 9 points more of the valence edge, in one made the lowest empty state another band's, and moved the d states' centre up by up to 0.4 eV and the anion's p down by up to 0.6 in the five where those were compared, while another choice of orbitals often changes a share by 10 to 60% of itself."}, "notes": ["Our DFT code projects the states on free atoms' orbitals, made orthogonal by Löwdin's method, and our own script averages over energy, so counts and shares are approximate.", "A shell's centre is the mean energy of the middle 80% of its filled states, over all its element's atoms, and its marks are the means around their 10% and 90% points. Its count includes its share of the bonds, so a formally empty shell has one too.", "What a shell has below the lowest energy that is counted, as in the 2s bands of N, O and F, is left out, so its count can be short.", "Energies are from the valence-band top, and states are counted down to −12 eV. A shell may have gaps between its marks, so its centre is a mean and needn't be a level. Weight in a distant band can pull a mark far out, and the centre too.", "The U lowers the filled states of the shell that it acts on and raises the empty ones, so these figures depend on its size.", "The shares of the highest filled and the lowest empty state are means over any states that are degenerate with them. Those within 0.3 eV can differ, since a flatter band nearby can outweigh that state.", "The rest of the states lies in shells that aren't named, such as most elements' outer s, or in no orbital, as between the atoms. Most metals' empty p shells aren't projected on, so their neighbours' counts and shares take in part of that weight.", "The remaining notes are on the crystal's structure and ground state.", "In our tests on oxides, the gap in r²SCAN with a U missed measured ones by 0.5 eV on average, and was about as often too wide as too narrow.", "r²SCAN+U can choose the wrong magnetic order, or give one to a crystal that really has none."], "caution": "The crystal's structure or ground state is in some doubt; see the notes after the results.", "values": {"filled_shells": {"Fe 3d": {"electrons_per_atom": 5.7, "centre_eV": -5.07, "lower_mark_eV": -6.5, "upper_mark_eV": -2.3}, "O 2p": {"electrons_per_atom": 4.8, "centre_eV": -2.46, "lower_mark_eV": -4.9, "upper_mark_eV": -0.6}}, "shares_within_0.3_eV_of_the_valence_band_top_percent": {"O 2p": 78, "Fe 3d": 20, "the rest": 2}, "shares_within_0.3_eV_of_the_conduction_band_bottom_percent": {"O 2p": 49, "Fe 3d": 45, "the rest": 6}, "shares_of_the_highest_filled_state_percent": {"O 2p": 80, "Fe 3d": 19, "the rest": 1}, "shares_of_the_lowest_empty_state_percent": {"Fe 3d": 46, "O 2p": 45, "the rest": 9}}, "structure": {"cell": {"a": 5.76, "b": 9.134, "c": 7.121}, "sites": [["Na", "4a", 0, 0, 0], ["Na", "4c", 0, 0.315, 0.25], ["Fe", "4c", 0, 0.6465, 0.25], ["O", "8f", 0, 0.2498, 0.564], ["O", "8g", 0.2325, 0.5408, 0.25]], "relaxed_in": "r²SCAN+U (U = 2.5 eV on Fe)", "starting_structure": "a calculated one from the Materials Project"}, "ground_state": {"method": "r²SCAN+U", "program": "our DFT code", "energy_above_hull_meV_per_atom": 127, "magnetic_order": "antiferromagnetic"}, "notes_on_the_results": {"notes": ["The remaining notes are on the crystal's structure and ground state.", "The electrons with a U may settle in several states, and this is the lowest that a search found in this cell."]}, "run_times": {"this_property": ["Our DFT code, r²SCAN+U single point with density of states (14 atoms, 100 k-points, 1,152-point k-mesh for the density of states, spin-polarised): 67 s on 16 vCPUs (AMD EPYC)."]}}